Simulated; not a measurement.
{"title": "A matched pair for the selective deposition of Mo: MoO₂Cl₂, with aniline as the inhibitor, on H-terminated SiGe and on HfO₂", "precursor": "MoO₂Cl₂ [dichlorodioxomolybdenum]", "inhibitor": "aniline", "co-reactant": "H₂ [hydrogen]", "series": ["Selective deposition: MoO₂Cl₂ [dichlorodioxomolybdenum], after aniline, on two surfaces. The first is each member in turn, and the second is amorphous HfO₂ with 6.7 OH per nm²"], "method": "Plane-wave PAW DFT, on periodic slabs. Learned potentials quenched any glass and proposed the poses and paths, and r²SCAN+rVV10 refined the lowest, so it gives the structures, bond lengths and charges. The other functionals' energies are single points on those structures, with hybrids only where the slab has a gap. A lower pose or path may exist, and only a few sorts of first reaction were searched. On a layer those were up to three sorts at what is left of the surface, and one attack on the inhibitor.", "known_errors": "Such calculations failed our test of whether they predict a measured selectivity. A kinetic rule, which we fixed beforehand, turned their energies into a call of growth on one surface, on the other, or with no selectivity. It was right for 22 of 50 published cases (44%), where always saying “no selectivity” is right for 25. Of the 25 selective cases it got 6 and had 3 backwards, and it called 9 of the other 25 selective. Where all the functionals agreed it was right for 19 of 38. On 24 further cases it got 11, as does that same guess. This tests the slabs, the energies and that rule together, and says nothing of any one energy's accuracy. The simpler comparisons of rates that are given here weren't tested themselves, and neither they nor the methods' agreement should be read as a forecast of whether or where a film grows. Each surface is one small, ideal patch, which is taken to stay as it is. A rate is that of the most reactive site that was found, however scarce, so a face with few such sites can seem as reactive as one with many. Steps, grain boundaries, dirt, later reactions, the precursor's decomposition in the gas and the growth of nuclei are left out, so a ratio of first steps' rates isn't a film's selectivity. This method's transition states missed our check against measurements: r²SCAN+rVV10 put 18 of 19, mostly of small molecules on silicon and metals, lower against the gas than experiments do, and was off by 0.38 eV on average (76% of their mean size, or 3.7 decades in a rate at 250 °C), and rev-vdW-DF2 by 0.30 eV (59%). A second check judged r²SCAN+rVV10's mean errors by pass marks that we fixed beforehand. Its measurements are mostly of small molecules, and its desorptions mostly of weakly bound ones, near 200 K. The 55 free-energy barriers to desorption from metals were 22% off, mostly too high, which passes, but is no better than guessing one value for all (rev-vdW-DF2 was 30% off, mostly too low, and misses). Without Au and Ag r²SCAN+rVV10's error is 32%, which would miss. The 31 on bare oxides and graphite were 18% off, which passes (rev-vdW-DF2 was 29% off, and misses). The 20 prefactors of desorption were 1.5 decades off, mostly too high, which only just passes, but is no better than guessing one value for all. The 16 free-energy barriers to a first reaction on metals were 26% off, mostly too low, which misses (rev-vdW-DF2 was 26% off, mostly too low, and misses). The 14 free-energy barriers to a layer's decomposition on metals were 51% off, mostly too high, which misses, and is no better than guessing one value for all (rev-vdW-DF2 was 50% off, and misses). The worst was four times too high, in a perfect layer that left its fragments no free site, and 3 more layers gave no value. The 10 chances that a precursor reacts at a collision were 4.2 decades off, too high in 8, which misses, and is no better than guessing one value for all (rev-vdW-DF2 was 4.0 decades off, too high in 8, and misses). About half of those references are our estimates from the dose that saturates a face, whereas the calculation is for its best site. The 12 chances that H₂ or CH₄ reacts at a collision with a metal were 1.6 decades off, too high in 12, which passes (rev-vdW-DF2 was 1.0 decades off, too high in 10, and passes). The 43 full layers' densities were 27% off, which misses. On metals the outcome was right for 42 of 43 molecules that react on heating, and 18 of 27 that leave whole, which misses. Another 5 of its slowest cases hadn't ended. No rate was checked for a precursor of Mo, Ru or Hf, on a native oxide, or for any precursor on a layer. Our H-terminated SiGe(100) is taken to keep all its H, but a dimer's loss of H₂ costs only 1.7 eV on average in r²SCAN+rVV10. So a hot face has some bare dimers, whose reactions are left out, and can outweigh those that are given.", "definitions": "Energies are electronic ones, in eV, with no zero-point term. A binding energy, a top and a reaction energy count from the surface and the molecule apart, and are negative where they lie lower. A reaction's top is its highest saddle, or what stands in for one, and its products may lie higher still. Its barrier is that top above the whole molecule's bound state, as it's given. No barrier was searched between that state and the gas or a path's start, so the desorption barrier is taken as the binding's size. A reaction's values are those of the site where its path was followed, and its product may lie lower at another. A table of the fastest reaction's rates takes each method's own fastest at each temperature. But on a layer each reaction's way in from the gas was followed too, and gives the top where it's the harder step. A layer's loss counts from the intact layer, with any co-reactant apart. It's that of one of the better-held molecules, so a weaker one may go sooner, and the last ones later. A method that has no value for it is given r²SCAN+rVV10's in the fates. Those and the uptakes are a freshly dosed layer's, before any co-reactant. A star marks what is bound to the surface, and ·H a molecule or ligand that has taken up a hydrogen.", "rates": {"about": "Rates are by transition-state theory, from each named method's energies on r²SCAN+rVV10's structures, with a value for each temperature. The spread is the range of the methods' logarithms. rev-vdW-DF2 and optB88-vdW are close kin, so their agreement shows little. Gases are ideal, with their translation, rigid rotation, symmetry number and spin. Calculated vibrations are r²SCAN+rVV10's harmonic ones, of the whole molecule and of the surface's light atoms that it engages. A small imaginary one counts as real, and any under 50 cm⁻¹ is raised to that. Vibrations from the clean face are r²SCAN+rVV10's harmonic ones for the same sort of state without the inhibitor, so they leave out any entropy that crowding takes. Estimated vibrations come from a rule of ours, which turns a gas's rigid motions into soft vibrations and is fitted to calculated ones, so their prefactors are only typical ones. On 919 calculated states, most of them outside that fit, it misses the free energy's thermal part by 12% on average (about 13-fold in a rate at 280 °C), and by far more with bulky ligands, so it's shifted to match a like calculated state where there is one. Every site is taken to cover 0.2 nm², to match the calculated one, to ignore its neighbours and to trap each molecule that strikes it while it's empty. Desorption follows from that by detailed balance. “At once” marks a constant over kT/h, about 10¹³ s⁻¹, where this theory fails and no spread is given. A reaction's rate is how fast an unreacted site is converted for good, if that were its only reaction. A product can fall back until its by-product leaves, or until a further step uses it up, which is assumed to take a second. Only the time that a site spends unreacted is counted, so a rate can exceed that step's. A layer's group that leaves as a molecule counts as lost only once it's in the gas. The rate includes the wait for a molecule, so it can't exceed the collisions, and methods that all reach that limit may still differ on the barrier. Tunnelling, other conformers and a weakly bound molecule's free gliding are left out, so the spread isn't the whole error. These are single steps on an ideal face, and not rates of growth.", "celsius": [250, 400, 550], "pressures_Pa": {"precursor": 10, "inhibitor": 100, "co-reactant": 100}}, "surfaces": {"H-terminated SiGe": {"is": "Si₀.₅Ge₀.₅(100)-(2×1), with one H on each dimer atom", "note": "The alloy is one random arrangement, with each layer half Ge and every dimer Si–Ge, whereas Ge gathers at a real face.", "slab's_band_edges_from_the_vacuum_eV": {"r²SCAN+rVV10": {"highest_filled": -5.06, "lowest_empty": -3.38}, "HSE06-D3(BJ)": {"highest_filled": -5.27, "lowest_empty": -3.2}}}, "HfO₂": {"is": "amorphous HfO₂ with 6.7 OH per nm²", "note": "This is one patch of 1.2 nm² of one glass, whose sites differ from each other and from other patches'.", "slab's_band_edges_from_the_vacuum_eV": {"r²SCAN+rVV10": {"highest_filled": -5.69, "lowest_empty": -1.4}, "HSE06-D3(BJ)": {"highest_filled": -6.39, "lowest_empty": -1.07}}}}, "precursor_on_the_clean_surfaces": {"H-terminated SiGe": {"cell": "1.22 nm², 80 atoms before the gas, 2×2 k-points and 540 eV", "whole_molecule": {"held_by": "no bond or hydrogen bond, going by distances", "shortest_distances_Å": {"its Mo to the face's H": 2.54}, "binding_energy_eV": {"r²SCAN+rVV10": -0.46, "rev-vdW-DF2": -0.38, "optB88-vdW": -0.53, "HSE06-D3(BJ)": -0.67, "spread": "0.29 eV (63%)"}, "vibrations": "calculated", "desorption": {"log10_rate_constant_per_second": {"r²SCAN+rVV10": ["at once", "at once", "at once"], "rev-vdW-DF2": ["at once", "at once", "at once"], "optB88-vdW": [12.5, "at once", "at once"], "HSE06-D3(BJ)": [11.2, 12.3, 13.0]}}}, "fastest_reaction_by_r²SCAN+rVV10_at_400_C": {"equation": "Ge–H* + MoO₂Cl₂ → Ge–Cl* + MoHO₂Cl", "sort": "a swap of its Cl for the hydrogen of the face's Ge–H", "lengths_at_its_top_Å": {"Ge–H, parting": 1.97, "Ge–Cl, forming": 2.56, "Mo–H, forming": 1.79}, "barrier_eV": {"r²SCAN+rVV10": 0.92, "rev-vdW-DF2": 0.78, "optB88-vdW": 0.79, "HSE06-D3(BJ)": 0.86, "spread": "0.14 eV (15%)"}, "reaction_energy_with_the_by_product_in_the_gas_eV": {"r²SCAN+rVV10": 0.7, "rev-vdW-DF2": 0.61, "optB88-vdW": 0.58, "HSE06-D3(BJ)": 0.55, "spread": "0.15 eV (21%)"}, "desorption_barrier_of_the_by_product_eV": {"r²SCAN+rVV10": 0.47, "rev-vdW-DF2": 0.4, "optB88-vdW": 0.51, "HSE06-D3(BJ)": 0.65, "spread": "0.25 eV (53%)"}, "vibrations": "calculated", "log10_prefactor_per_second_at_400_C": 12.3}, "log10_rate_of_the_fastest_reaction_per_site_per_second": {"r²SCAN+rVV10": [-5.3, -4.2, -3.4], "rev-vdW-DF2": [-4.8, -3.8, -3.1], "optB88-vdW": [-3.5, -2.8, -2.2], "HSE06-D3(BJ)": [-2.8, -2.2, -1.8], "spread": [2.5, 2.0, 1.6]}, "other_reactions": [{"equation": "Si–H* + MoO₂Cl₂ → Si–(MoO₂Cl₂·H)*", "r²SCAN+rVV10": {"reaction_energy_eV": -0.66}, "notes_on_the_results": {"doubts": ["At 400 °C its product mostly falls back."]}}, {"equation": "Si–H* + MoO₂Cl₂ → Si–Cl* + MoHO₂Cl", "r²SCAN+rVV10": {"reaction_energy_with_the_by_product_in_the_gas_eV": 0.53}}, {"equation": "MoO₂Cl₂ → MoO₂Cl₂*, with new covalent bonds", "doubts": ["Some of these results are doubtful; see the notes after them."], "r²SCAN+rVV10": {"reaction_energy_eV": -1.07}, "notes_on_the_results": {"doubts": ["At 400 °C its product mostly falls back.", "The total spin changes on its way, and that crossing wasn't calculated.", "Its reaction energy is that of a lower form of the product, to which no way was calculated."]}}, {"equation": "Ge–H* + MoO₂Cl₂ → Ge–(MoO₂Cl₂·H)*", "doubts": ["Some of these results are doubtful; see the notes after them."], "r²SCAN+rVV10": {"reaction_energy_eV": -0.15}, "notes_on_the_results": {"doubts": ["At 400 °C its product mostly falls back.", "Its saddle is DFT's version of a proposed path's top, and wasn't joined to the reactants and the product, so a higher one may lie on the way."]}}, {"equation": "Ge–H* + MoO₂Cl₂ → Ge–MoO₂Cl* + HCl", "r²SCAN+rVV10": {"reaction_energy_with_the_by_product_in_the_gas_eV": 0.45}}, {"equation": "MoO₂Cl₂ → MoO₂Cl* + Cl*, opening one of the face's Si–Ge bonds", "r²SCAN+rVV10": {"reaction_energy_eV": -0.15}, "notes_on_the_results": {"doubts": ["At 400 °C its product mostly falls back."]}}]}, "HfO₂": {"cell": "1.19 nm², 105 atoms before the gas, 1×1 k-points and 540 eV", "doubts": ["Some of these results are doubtful; see the notes after them."], "whole_molecule": {"held_by": "2 bonds between its Mo and the face's O, 1 bond between its O and the face's Hf, 1 hydrogen bond between its Cl and the face's H and 1 hydrogen bond between its O and the face's H", "shortest_distances_Å": {"its Mo to the face's O": 2.07, "its O to the face's Hf": 2.21, "its Cl to the face's H": 2.14}, "its_most_stretched_bond": "Mo–Cl, by 9%", "bader_charge_of_the_bound_molecule_e": -0.22, "binding_energy_eV": {"r²SCAN+rVV10": -1.92, "rev-vdW-DF2": -1.5, "optB88-vdW": -1.7, "HSE06-D3(BJ)": -1.88, "ωB97M-V": -1.86, "spread": "0.42 eV (22%)"}, "vibrations": "calculated", "desorption": {"log10_prefactor_per_second_at_400_C": 18.1, "log10_rate_constant_per_second": {"r²SCAN+rVV10": [0.8, 4.7, 7.1], "rev-vdW-DF2": [4.8, 7.8, 9.7], "optB88-vdW": [3.0, 6.4, 8.5], "HSE06-D3(BJ)": [5.0, 7.4], "ωB97M-V": [1.4, 5.1, 7.5]}}}, "fastest_reaction_by_r²SCAN+rVV10_at_400_C": {"equation": "O–H* + MoO₂Cl₂ → O–MoO₂Cl* + HCl", "doubts": ["Some of these results are doubtful; see the notes after them."], "sort": "exchange of its Cl with the face's O–H", "lengths_at_its_top_Å": {"O–H, parting": 1.37, "H–Cl, forming": 1.44, "Mo–O, forming": 1.89}, "barrier_eV": {"r²SCAN+rVV10": 0.59, "rev-vdW-DF2": 0.48, "optB88-vdW": 0.54, "HSE06-D3(BJ)": 0.46, "ωB97M-V": 0.71, "spread": "0.25 eV (42%)"}, "reaction_energy_with_the_by_product_in_the_gas_eV": {"r²SCAN+rVV10": -1.02, "rev-vdW-DF2": -0.77, "optB88-vdW": -0.89, "HSE06-D3(BJ)": -1.1, "ωB97M-V": -1.01, "spread": "0.33 eV (32%)"}, "the_same_with_the_product_settled_to_a_lower_form_which_the_rates_do_not_use_eV": {"r²SCAN+rVV10": -1.22, "rev-vdW-DF2": -0.93, "optB88-vdW": -1.05, "HSE06-D3(BJ)": -1.31, "ωB97M-V": -1.21, "spread": "0.38 eV (31%)"}, "desorption_barrier_of_the_by_product_eV": {"r²SCAN+rVV10": 0.36, "rev-vdW-DF2": 0.33, "optB88-vdW": 0.36, "HSE06-D3(BJ)": 0.38, "ωB97M-V": 0.28, "spread": "0.10 eV (28%)"}, "vibrations": "calculated", "log10_prefactor_per_second_at_400_C": 12.4, "notes_on_the_results": {"doubts": ["An approximate top stands in for its transition state, so its rate is rough.", "Its top is a saddle that a separate search of ours found, and wasn't converged again here."]}}, "log10_rate_of_the_fastest_reaction_per_site_per_second": {"r²SCAN+rVV10": [4.2, 4.2, 4.1], "rev-vdW-DF2": [4.2, 4.2, 4.0], "optB88-vdW": [4.2, 4.2, 4.1], "HSE06-D3(BJ)": [4.2, 4.2, 4.1], "ωB97M-V": [4.2, 4.2, 4.1], "spread": [0.0, 0.0, 0.1]}, "other_reactions": [{"equation": "MoO₂Cl₂ → MoO₂Cl* + Cl*", "doubts": ["Some of these results are doubtful; see the notes after them."], "r²SCAN+rVV10": {"reaction_energy_eV": -1.87}, "notes_on_the_results": {"doubts": ["At 400 °C its product mostly falls back.", "One of its bonds parts where no saddle was located, so its saddle is that of another stage.", "Its saddle is very loose, or another motion's."]}}, {"equation": "O–H* + MoO₂Cl₂ → O–MoOCl₂(OH)*", "doubts": ["Some of these results are doubtful; see the notes after them."], "r²SCAN+rVV10": {"reaction_energy_eV": -1.96}, "notes_on_the_results": {"doubts": ["At 400 °C its product mostly falls back.", "Its reaction energy is that of a lower form of the product, to which no way was calculated."]}}], "notes_on_the_results": {"doubts": ["D3's coefficients for Mo switch near these structures, by a step of about 0.09 eV for each such atom, so HSE06-D3(BJ)'s values are less sure."]}}}, "inhibitor_on_the_clean_surfaces": {"H-terminated SiGe": {"cell": "1.22 nm², 80 atoms before the gas, 2×2 k-points and 510 eV", "whole_molecule": {"held_by": "no bond or hydrogen bond, going by distances", "shortest_distances_Å": {"its C to the face's H": 2.64}, "binding_energy_eV": {"r²SCAN+rVV10": -0.4, "rev-vdW-DF2": -0.39, "optB88-vdW": -0.51, "HSE06-D3(BJ)": -0.51, "ωB97M-V": -0.49, "spread": "0.12 eV (30%)"}, "vibrations": "calculated", "desorption": {"log10_rate_constant_per_second": {"r²SCAN+rVV10": ["at once", "at once", "at once"], "rev-vdW-DF2": ["at once", "at once", "at once"], "optB88-vdW": [12.3, 13.1, "at once"], "HSE06-D3(BJ)": [12.3, 13.1, "at once"], "ωB97M-V": [12.5, "at once", "at once"]}}}, "fastest_reaction_by_r²SCAN+rVV10_at_400_C": {"equation": "Si–H* + aniline → Si–NHPh* + H₂", "sort": "coupling of its N–H with the face's Si–H, which frees H₂", "lengths_at_its_top_Å": {"Si–H, parting": 1.87, "N–H, parting": 1.24, "H–H, forming": 1.12}, "barrier_eV": {"r²SCAN+rVV10": 1.63, "rev-vdW-DF2": 1.57, "optB88-vdW": 1.64, "HSE06-D3(BJ)": 1.65, "ωB97M-V": 1.82, "spread": "0.25 eV (15%)"}, "top_eV": {"r²SCAN+rVV10": 1.23, "rev-vdW-DF2": 1.19, "optB88-vdW": 1.13, "HSE06-D3(BJ)": 1.14, "ωB97M-V": 1.33, "spread": "0.20 eV (16%)"}, "reaction_energy_with_the_by_product_in_the_gas_eV": {"r²SCAN+rVV10": -0.42, "rev-vdW-DF2": -0.44, "optB88-vdW": -0.57, "HSE06-D3(BJ)": -0.46, "ωB97M-V": -0.48, "spread": "0.15 eV (36%)"}, "desorption_barrier_of_the_by_product_eV": {"r²SCAN+rVV10": 0.06, "rev-vdW-DF2": 0.06, "optB88-vdW": 0.08, "HSE06-D3(BJ)": 0.08, "ωB97M-V": 0.08, "spread": "0.02 eV"}, "vibrations": "calculated", "log10_prefactor_per_second_at_400_C": 11.6}, "log10_rate_of_the_fastest_reaction_per_site_per_second": {"r²SCAN+rVV10": [-7.4, -8.1, -6.5], "rev-vdW-DF2": [-8.3, -7.9, -6.3], "optB88-vdW": [-6.6, -7.4, -5.9], "HSE06-D3(BJ)": [-7.1, -7.5, -5.9], "ωB97M-V": [-6.1, -7.5, -7.2], "spread": [2.2, 0.7]}, "other_reactions": [{"equation": "aniline → NHPh* + H*, by N–H scission, opening one of the face's Si–Ge bonds", "r²SCAN+rVV10": {"reaction_energy_eV": -0.5}, "notes_on_the_results": {"doubts": ["At 400 °C its product mostly falls back."]}}, {"equation": "Ge–H* + aniline → Ge–NHPh* + H₂", "doubts": ["Some of these results are doubtful; see the notes after them."], "r²SCAN+rVV10": {"reaction_energy_with_the_by_product_in_the_gas_eV": -0.04}, "notes_on_the_results": {"doubts": ["Its top is a constrained structure, and no saddle."]}}]}, "HfO₂": {"cell": "1.19 nm², 105 atoms before the gas, 1×1 k-points and 540 eV", "whole_molecule": {"held_by": "1 bond between its N and the face's Hf and 1 hydrogen bond between its H and the face's O", "shortest_distances_Å": {"its N to the face's Hf": 2.45, "its H to the face's O": 1.93}, "bader_charge_of_the_bound_molecule_e": 0.05, "binding_energy_eV": {"r²SCAN+rVV10": -1.4, "rev-vdW-DF2": -1.18, "optB88-vdW": -1.42, "HSE06-D3(BJ)": -1.54, "ωB97M-V": -1.5, "spread": "0.36 eV (26%)"}, "vibrations": "calculated", "desorption": {"log10_prefactor_per_second_at_400_C": 18.1, "log10_rate_constant_per_second": {"r²SCAN+rVV10": [6.0, 8.7, 10.4], "rev-vdW-DF2": [8.1, 10.3, 11.7], "optB88-vdW": [5.8, 8.6, 10.3], "HSE06-D3(BJ)": [4.7, 7.7, 9.6], "ωB97M-V": [5.1, 8.0, 9.8], "spread": [3.4, 2.6, 2.1]}}}, "fastest_reaction_by_r²SCAN+rVV10_at_400_C": {"equation": "OH* + aniline → NHPh* + H₂O", "sort": "condensation of its N–H with the face's O–H group", "lengths_at_its_top_Å": {"N–H, parting": 1.44, "H–O, forming": 1.11, "Hf–N, forming": 2.28}, "barrier_eV": {"r²SCAN+rVV10": 1.07, "rev-vdW-DF2": 1.0, "optB88-vdW": 1.08, "HSE06-D3(BJ)": 1.08, "ωB97M-V": 1.2, "spread": "0.20 eV (19%)"}, "top_eV": {"r²SCAN+rVV10": -0.33, "rev-vdW-DF2": -0.18, "optB88-vdW": -0.34, "HSE06-D3(BJ)": -0.45, "ωB97M-V": -0.29, "spread": "0.27 eV (82%)"}, "reaction_energy_with_the_by_product_in_the_gas_eV": {"r²SCAN+rVV10": 0.28, "rev-vdW-DF2": 0.39, "optB88-vdW": 0.29, "HSE06-D3(BJ)": 0.1, "ωB97M-V": 0.25, "spread": "0.29 eV (104%)"}, "desorption_barrier_of_the_by_product_eV": {"r²SCAN+rVV10": 0.63, "rev-vdW-DF2": 0.58, "optB88-vdW": 0.65, "HSE06-D3(BJ)": 0.58, "ωB97M-V": 0.6, "spread": "0.07 eV (11%)"}, "vibrations": "calculated", "log10_prefactor_per_second_at_400_C": 13.3}, "log10_rate_of_the_fastest_reaction_per_site_per_second": {"r²SCAN+rVV10": [2.0], "rev-vdW-DF2": [0.3, 1.0, 1.2], "optB88-vdW": [1.1, 1.8, 2.0], "HSE06-D3(BJ)": [2.4, 3.2, 2.9], "ωB97M-V": [1.2, 2.0]}, "other_reactions": [{"equation": "aniline → aniline*, which only swaps a proton with the face", "doubts": ["Some of these results are doubtful; see the notes after them."], "r²SCAN+rVV10": {"reaction_energy_eV": -1.37}, "notes_on_the_results": {"doubts": ["At 400 °C its product mostly falls back.", "Its saddle is very loose, or another motion's.", "Bonds other than its own changed too, and the energies include that.", "Its product is the whole molecule again, so its energy is no scission's, and its rate is only that of the swap."]}}]}}, "inhibitor_layers": {"H-terminated SiGe": {"form": "a layer of C₆H₆N and H from aniline, held by N–Si bonds, in which each molecule has opened one of the face's own bonds (aniline → C₆H₆N* + H*)", "molecules_in_the_cell": 4, "molecules_per_nm2": 3.3, "height_Å": 5.2, "bonds_to_the_face": {"N–Si": {"for_each_molecule": 1.0, "mean_Å": 1.75}}, "share_of_the_face_hidden_from_above": 0.94, "widest_opening_from_above_Å": 1.1, "widest_opening_with_one_missing_Å": 3.7, "energy_of_adding_the_first_eV": {"r²SCAN+rVV10": -0.52, "rev-vdW-DF2": -0.47, "optB88-vdW": -0.66, "HSE06-D3(BJ)": -0.58, "ωB97M-V": -0.68, "spread": "0.21 eV (40%)"}, "notes_on_the_results": {"doubts": ["By r²SCAN+rVV10 this form wouldn't be taken up in 100 s at 100 Pa and then stay for a second, between 100 and 300 °C, so the layer may not form."]}}, "HfO₂": {"form": "a layer of C₆H₆N from aniline, held by N–Hf bonds, in place of some of the face's OH (aniline + OH* → C₆H₆N* + H₂O)", "molecules_in_the_cell": 5, "molecules_per_nm2": 4.2, "height_Å": 4.2, "bonds_to_the_face": {"N–Hf": {"for_each_molecule": 1.6, "mean_Å": 2.26}}, "share_of_the_face_hidden_from_above": 0.95, "widest_opening_from_above_Å": 1.2, "widest_opening_with_one_missing_Å": 2.3, "face's_protons_left_in_the_cell": {"O–H": 3}, "energy_of_adding_the_first_eV": {"r²SCAN+rVV10": 0.23, "rev-vdW-DF2": 0.34, "optB88-vdW": 0.24, "HSE06-D3(BJ)": 0.04, "ωB97M-V": 0.19, "spread": "0.30 eV (130%)"}, "loss_by_heat": {"equation": "C₆H₆N* + H* → aniline", "doubts": ["Some of these results are doubtful; see the notes after them."], "top_eV": {"r²SCAN+rVV10": 0.67, "rev-vdW-DF2": 0.63, "optB88-vdW": 0.62, "HSE06-D3(BJ)": 0.66, "ωB97M-V": 0.67, "spread": "0.05 eV (7%)"}, "reaction_energy_with_the_by_product_in_the_gas_eV": {"r²SCAN+rVV10": 1.11, "rev-vdW-DF2": 0.84, "optB88-vdW": 1.06, "HSE06-D3(BJ)": 1.26, "ωB97M-V": 1.13, "spread": "0.42 eV (38%)"}, "vibrations": "calculated and estimated", "log10_rate_per_molecule_per_second": {"r²SCAN+rVV10": [4.8, 7.6, 9.0], "rev-vdW-DF2": [6.7, 8.4, 9.4], "optB88-vdW": [4.2, 7.2, 9.0], "HSE06-D3(BJ)": [3.6, 6.8, 8.6], "ωB97M-V": [3.7, 6.9, 8.7], "spread": [3.1, 1.6, 0.8]}, "notes_on_the_results": {"doubts": ["A stretch of its way has no located saddle, and a higher one may lie there.", "Its top has no imaginary vibration among the atoms that were moved, so it's very flat, or needs more of the face to move.", "The layer is crowded, in that its weakest molecule gains 0.5 eV less than a lone one in r²SCAN+rVV10. Any one molecule's loss can relieve that, so a fast loss may only thin the layer."]}}, "loss_by_H₂": {"equation": "C₆H₆N* + H₂ → aniline + H*", "doubts": ["Some of these results are doubtful; see the notes after them."], "top_eV": {"r²SCAN+rVV10": 0.98, "rev-vdW-DF2": 1.0, "optB88-vdW": 1.02, "HSE06-D3(BJ)": 0.96, "ωB97M-V": 1.02, "spread": "0.06 eV (6%)"}, "reaction_energy_with_the_by_product_in_the_gas_eV": {"r²SCAN+rVV10": 1.56, "rev-vdW-DF2": 1.39, "optB88-vdW": 1.67, "HSE06-D3(BJ)": 1.59, "ωB97M-V": 1.56, "spread": "0.28 eV (18%)"}, "vibrations": "calculated", "log10_rate_per_molecule_per_second": {"r²SCAN+rVV10": [-6.9, -4.4, -3.0], "rev-vdW-DF2": [-6.7, -4.5, -3.0], "optB88-vdW": [-7.7, -4.7, -3.2], "HSE06-D3(BJ)": [-6.9, -4.2, -2.8], "ωB97M-V": [-7.1, -4.7, -3.2], "spread": [1.0, 0.5, 0.4]}, "notes_on_the_results": {"doubts": ["A path with a saddle 0.15 eV lower was passed over, for its poorer product or its other stages.", "The layer is crowded, in that its weakest molecule gains 0.5 eV less than a lone one in r²SCAN+rVV10. Any one molecule's loss can relieve that, so a fast loss may only thin the layer."]}}, "notes_on_the_results": {"doubts": ["At 200 °C, with the inhibitor at 100 Pa and what it gives off at 0.1 Pa, this layer's free energy is about 1.2 eV a cell above that of the clean face, by r²SCAN+rVV10 and a lone molecule's thermal terms. So it would fill only with more of the inhibitor, or less of that gas."]}}}, "precursor_on_a_full_layer": {"H-terminated SiGe": "It wasn't calculated, since this layer isn't shown to stay at any of these temperatures, by any of the methods.", "HfO₂": {"note": "These take the layer as given, though r²SCAN+rVV10 doesn't show it to stay at 250 or 400 or 550 °C.", "cell": "1.19 nm², with 160 atoms in the slab and its layer, 1×1 k-points and a cutoff of 540 eV", "doubts": ["Some of these results are doubtful; see the notes after them."], "not_searched": ["The clean face's reaction O–H* + MoO₂Cl₂ → O–MoOCl₂(OH)* wasn't searched here."], "whole_molecule": {"held_by": "hydrogen bonding of its O to an inhibitor's H", "shortest_distances_Å": {"its O to an inhibitor's H": 2.2}, "height_of_its_Mo_above_the_undisturbed_layer's_highest_heavy_atom_Å": -0.7, "bader_charge_of_the_bound_molecule_e": -0.09, "binding_energy_eV": {"r²SCAN+rVV10": -0.51, "rev-vdW-DF2": -0.35, "optB88-vdW": -0.58, "HSE06-D3(BJ)": -0.58, "spread": "0.23 eV (45%)"}, "vibrations": "estimated", "desorption": {"log10_rate_constant_per_second": {"r²SCAN+rVV10": [12.8, "at once", "at once"], "rev-vdW-DF2": ["at once", "at once", "at once"], "optB88-vdW": [12.2, "at once", "at once"], "HSE06-D3(BJ)": [12.2, "at once", "at once"]}}}, "fastest_reaction_by_r²SCAN+rVV10_at_400_C": {"doubts": ["Some of these results are doubtful; see the notes after them."], "sort": "exchange of its Cl with the face's O–H", "lengths_at_its_top_Å": {"O–H, parting": 1.41, "H–Cl, forming": 1.42, "Mo–O, forming": 1.82}, "barrier_eV": {"r²SCAN+rVV10": 0.57, "rev-vdW-DF2": 0.69, "optB88-vdW": 0.66, "HSE06-D3(BJ)": 0.83, "spread": "0.26 eV (46%)"}, "top_eV": {"r²SCAN+rVV10": 0.05, "rev-vdW-DF2": 0.34, "optB88-vdW": 0.08, "HSE06-D3(BJ)": 0.24, "spread": "0.29 eV"}, "reaction_energy_with_the_by_product_in_the_gas_eV": {"r²SCAN+rVV10": 0.06, "rev-vdW-DF2": 0.25, "optB88-vdW": 0.05, "HSE06-D3(BJ)": 0.14, "spread": "0.20 eV"}, "vibrations": "calculated and from the clean face and estimated", "log10_prefactor_per_second_at_400_C": 10.7, "notes_on_the_results": {"doubts": ["Its saddle wasn't followed down to the reactants and the products.", "In the learned potential its products didn't keep the equation's bonds while they lay together on the surface, so only their energy apart is given.", "Other bonds changed too, or an inhibitor was pushed up, and the energies include that."]}}, "log10_rate_of_the_fastest_reaction_per_site_per_second": {"r²SCAN+rVV10": [-2.1, -2.1, -2.0], "rev-vdW-DF2": [-4.9, -4.2, -3.8], "optB88-vdW": [-2.4, -2.3, -2.2], "HSE06-D3(BJ)": [-4.0, -3.5, -3.2], "spread": [2.8, 2.1, 1.8]}, "other_reactions": [{"doubts": ["Some of these results are doubtful; see the notes after them."], "notes_on_the_results": {"doubts": ["At 400 °C its product mostly falls back.", "Its saddle wasn't followed down to the reactants and the products."]}}, {"doubts": ["Some of these results are doubtful; see the notes after them."], "r²SCAN+rVV10": {"top_eV": 0.21, "reaction_energy_with_the_by_product_in_the_gas_eV": -0.16}, "notes_on_the_results": {"doubts": ["Its saddle wasn't followed down to the reactants and the products.", "Its saddle is so flat that the precursor's and the reacting atoms' vibrations show no unstable mode, so it may be only a shoulder.", "Other bonds changed too, or an inhibitor was pushed up, and the energies include that."]}}], "notes_on_the_results": {"doubts": ["D3's coefficients for Mo switch near these structures, by a step of about 0.15 eV for each such atom, so HSE06-D3(BJ)'s values are less sure."]}}}, "precursor_on_a_layer_with_one_molecule_missing": {"H-terminated SiGe": "It wasn't calculated, since this layer isn't shown to stay at any of these temperatures, by any of the methods.", "HfO₂": {"note": "These take the layer as given, though r²SCAN+rVV10 doesn't show it to stay at 250 or 400 or 550 °C.", "cell": "1.19 nm², with 149 atoms in the slab and its layer, 1×1 k-points and a cutoff of 540 eV", "doubts": ["Some of these results are doubtful; see the notes after them."], "not_searched": ["The clean face's reaction O–H* + MoO₂Cl₂ → O–MoOCl₂(OH)* wasn't searched here.", "The products of scission of its Mo–Cl bond were only the bound precursor, with a bridging ligand."], "whole_molecule": {"held_by": "bonding of its Mo to the face's O, bonding of its O to the face's Hf and bonding of its Cl to the face's Hf", "shortest_distances_Å": {"its Mo to the face's O": 2.04, "its O to the face's Hf": 2.38}, "height_of_its_Mo_above_the_undisturbed_layer's_highest_heavy_atom_Å": -4.0, "bader_charge_of_the_bound_molecule_e": -0.22, "binding_energy_eV": {"r²SCAN+rVV10": -1.29, "rev-vdW-DF2": -0.87, "optB88-vdW": -1.14, "HSE06-D3(BJ)": -1.29, "spread": "0.42 eV (33%)"}, "vibrations": "estimated", "desorption": {"log10_prefactor_per_second_at_400_C": 18.3, "log10_rate_constant_per_second": {"r²SCAN+rVV10": [6.0, 8.7, 10.5], "rev-vdW-DF2": [10.0, 11.9, 13.0], "optB88-vdW": [7.4, 9.8, 11.4], "HSE06-D3(BJ)": [6.0, 8.8, 10.5], "spread": [4.0, 3.2, 2.5]}}}, "fastest_reaction_by_r²SCAN+rVV10_at_400_C": {"doubts": ["Some of these results are doubtful; see the notes after them."], "sort": "exchange of its Cl with the face's O–H", "lengths_at_its_top_Å": {"O–H, parting": 1.4, "H–Cl, forming": 1.44, "Mo–O, forming": 1.89}, "barrier_eV": {"r²SCAN+rVV10": 1.26, "rev-vdW-DF2": 1.03, "optB88-vdW": 1.05, "HSE06-D3(BJ)": 1.28, "spread": "0.25 eV (20%)"}, "top_eV": {"r²SCAN+rVV10": -0.03, "rev-vdW-DF2": 0.16, "optB88-vdW": -0.09, "HSE06-D3(BJ)": -0.01, "spread": "0.25 eV"}, "reaction_energy_with_the_by_product_in_the_gas_eV": {"r²SCAN+rVV10": -0.41, "rev-vdW-DF2": -0.22, "optB88-vdW": -0.4, "HSE06-D3(BJ)": -0.64, "spread": "0.42 eV (102%)"}, "vibrations": "calculated and from the clean face and estimated", "log10_prefactor_per_second_at_400_C": 13.2, "notes_on_the_results": {"doubts": ["Its own way in had a hump, which isn't counted, since in the learned potential another pose gets to the face more easily. No path between the two was searched.", "In DFT its products didn't keep the equation's bonds while they lay together on the surface, so only their energy apart is given.", "Other bonds changed too, or an inhibitor was pushed up, and the energies include that."]}}, "log10_rate_of_the_fastest_reaction_per_site_per_second": {"r²SCAN+rVV10": [-0.7, -0.8, -0.9], "rev-vdW-DF2": [-2.5, -2.2, -2.0], "optB88-vdW": [-0.1, -0.3, -0.5], "HSE06-D3(BJ)": [-0.9, -1.0, -1.0], "spread": [2.4, 1.5]}, "notes_on_the_results": {"doubts": ["Other bonds changed too, or an inhibitor was pushed up, and the energies include that.", "D3's coefficients for Mo switch near these structures, by a step of about 0.14 eV for each such atom, so HSE06-D3(BJ)'s values are less sure."]}}}, "comparison": {"about": "These are calculated steps on ideal slabs, and no forecast of whether or where a film grows, even where the methods agree. A rule that we built on such steps called 22 of 50 published cases of selective deposition rightly (44%), where always saying “no selectivity” gets 25. What follows comes from the same states as the rates above. The precursor's uptake is how often an empty site gains it for at least a second. Where the bound molecule stays that long, every collision is assumed to count, less any that a calculated saddle before that state turns back. Otherwise it's the collisions times the chance of its likeliest reaction that leaves its central atom there. It has a range where a product can fall back or carry that atom off, or where the whole molecule, if it ignored its neighbours, would fill most sites but leaves within a second, as the further step that uses that state up takes a second or no time. Where r²SCAN+rVV10 has a by-product leave within that second, its calculated exit is the further step, and gives no range. By our own criterion the inhibitor stays where a lone molecule takes the layer's form within 100 s at 100 Pa, and then can't return to the gas within a second. A form that loses an H to a metal, or an acidic one to a bare metallic nitride's N or a metal's adsorbed O (whose hop to the metal is assumed), stays instead unless it's over 0.2 eV uphill in free energy, with that H adsorbed or gone as H₂ at 0.1 Pa, and always where we lack the H's energy. The layer is then taken to be complete, unless heat removes one of its molecules, or takes one over the top of a scission on a metal (other than a β hydrogen's), within a second, which may only thin it, and the precursor then has no rate. Nor has it where a form that wouldn't last crosses such a top, or loses one of two fragments other than H, sooner than it returns to the gas. Otherwise, where no form stays the surface is taken to be clean, though a few molecules may still break there, and where only another form does, whose layer wasn't calculated, the precursor has no rate. A layer is full by our own cut-off on what a further molecule gains, and a missing molecule's site is as it was before the inhibitor came. Further bonds, cross-links and reactions of a molecule's leftover ligands are left out, and only a few sorts of loss were searched. A form that has given off a by-product is assumed not to return, though on a hydroxylated oxide it might, by taking a neighbouring OH's proton.", "the_inhibitor's_fate": {"H-terminated SiGe": {"r²SCAN+rVV10": ["doesn't stay", "doesn't stay", "doesn't stay"], "rev-vdW-DF2": ["doesn't stay", "doesn't stay", "doesn't stay"], "optB88-vdW": ["doesn't stay", "doesn't stay", "doesn't stay"], "HSE06-D3(BJ)": ["doesn't stay", "doesn't stay", "doesn't stay"], "ωB97M-V": ["doesn't stay", "doesn't stay", "doesn't stay"]}, "HfO₂": {"r²SCAN+rVV10": ["thins or decomposes", "thins or decomposes", "thins or decomposes"], "rev-vdW-DF2": ["thins or decomposes", "thins or decomposes", "thins or decomposes"], "optB88-vdW": ["thins or decomposes", "thins or decomposes", "thins or decomposes"], "HSE06-D3(BJ)": ["thins or decomposes", "thins or decomposes", "thins or decomposes"], "ωB97M-V": ["thins or decomposes", "thins or decomposes", "thins or decomposes"]}}, "log10_of_the_precursor's_uptake_on_H-terminated SiGe_over_that_on_HfO₂": {"without the inhibitor": {"r²SCAN+rVV10": ["-9.8 to -7.1", "-9.1 to -6.5", "-8.1 to -6.0"], "rev-vdW-DF2": ["-9.9 to -7.3", "-9.2 to -6.6", "-8.0 to -6.0"], "optB88-vdW": ["-8.6 to -6.2", "-8.5 to -5.8", "-7.5 to -5.5"], "HSE06-D3(BJ)": ["-8.2 to -5.4", "-7.3 to -5.1", "-6.5 to -4.9"], "spread": [1.6]}}, "at_400_C": {"the inhibitor": "By r²SCAN+rVV10, on H-terminated SiGe the inhibitor doesn't stay, and on HfO₂ it thins or decomposes. On HfO₂ heat removes a better-held molecule of the layer in very roughly 10^-8 s (C₆H₆N* + H* → aniline, +1.1 eV). What that leaves can differ from the calculated gap.", "without the inhibitor": "By r²SCAN+rVV10, on H-terminated SiGe the precursor is taken up by reacting (Ge–H* + MoO₂Cl₂ → Ge–MoO₂Cl* + HCl), at about 10^-5 s⁻¹, or at about 10^-2 s⁻¹ if the product of another path (Si–H* + MoO₂Cl₂ → Si–(MoO₂Cl₂·H)*), which can fall back, is used up at once. On H-terminated SiGe every H is taken to stay, but some may leave as H₂ at this temperature, and the uptake at the freed atoms, which is left out, could be far faster and so overturn any lead of the other face's. On HfO₂ the precursor is taken up by reacting (O–H* + MoO₂Cl₂ → O–MoO₂Cl* + HCl), at very roughly 10^4 s⁻¹. On HfO₂ the top is approximate, so the rate is rough. Its calculated uptake is at least tenfold faster on HfO₂ by all 4 methods."}}}